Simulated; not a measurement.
{"film": "amorphous SiOₓ with x = 1.5", "guest": "Ge", "charge": "0", "method": "Plane-wave PAW DFT in our DFT code, at Γ, in fixed periodic cells with one added atom of the guest. Many starts were proposed by a learned potential, and r²SCAN found every structure here, with a cutoff of 330 eV, coarse grids and a held total spin. Energies are single points at those structures, with a free spin and the program's search for lower electronic states, in r²SCAN, r²SCAN+rVV10 and PBEsol at 570 eV, and in HSE06 and DD-PBE0 at 510 eV. (The cutoffs are smooth, and the program's warnings quote their upper ends, 10% higher.) Another method may prefer another site, spin or path than r²SCAN's. DD-PBE0 is PBE0 with 1/ε∞ of exact exchange, here 0.39. A full shell with a wide gap was tested for a magnetic state only in r²SCAN. There is no spin–orbit coupling, and no thermal or zero-point term. A cell's highest filled and lowest empty Kohn–Sham levels are given where they lie at the guest, shifted for its images, which can put them outside the gap.", "cells": "The film is modelled by 5 periodic cells, with no surface, which were chosen from 12 for a low energy and a wide gap. Each was built from chosen groups, with no dangling bond, by Wooten, Winer and Weaire's bond switching on our own rough springs, at a chosen 2.2 g/cm³, so its chemistry is assumed, and a deposited film has more defects. The learned potential PET-MAD-S 1.6 then relaxed each, with or without a brief anneal, and kept whichever of 60 or more local disturbances lowered it, and r²SCAN+rVV10 relaxed it to zero stress. This record uses 2 of them.", "check_against_measurements": "This film and charge haven't been checked. In the method's main check, which it missed, singly charged ions' barriers in SiO₂ and As₂Se₃ were about a quarter too low. Six looser comparisons were from 56% too low to 31% too high, and four disputed or doubtful measurements were missed by factors of 2 to 9.", "known_errors": "Cells' barriers scatter by a median 21% of their mean. A missed chain leaves a barrier too high, and a missed site too low. Searched twice as hard from another seed, 11 barriers under 2.8 eV moved by a mean of 7% (37% at worst). Higher ones are usually too high: 11 moved by a mean of 12% (39% at worst), mostly downwards. The RPA, at r²SCAN's structures, differed from 113 full shells' barriers by a mean of 4%, and VASP's r²SCAN from 14 barriers by 1%. In cells four times as large, 9 barriers at charge +1 moved by a mean of 1.4%, and 3 other saddles weren't found again. Real films have rarer and deeper traps, and other defects, than a few small cells do.", "film_alone": {"atoms_in_a_cell": {"Si": 44, "O": 66}, "density_g_per_cm3": 2.22, "r²SCAN_permittivity_at_Γ_as_a_median_of_three_cells": {"static": 4.45, "optical": 2.58}, "gap_at_Γ_eV": {"r²SCAN": 3.25, "r²SCAN+rVV10": 3.2, "PBEsol": 2.83, "HSE06": 4.02, "DD-PBE0": 5.84}}, "definitions": "A cell's barrier is the highest top on the lowest chain of hops found that takes the guest from its lowest site to a site at least 10 Å away, and counts from the lowest site. The search, in r²SCAN, pulled the guest from the low sites in many directions, ran elastic bands between some of them, converged the saddles that mattered, and relaxed to both sides of each. The other methods were run only at the first site and r²SCAN's one or two highest tops, so they can miss their own highest. It's that atom's own barrier, with no field and no other defect. The charge is the whole cell's, and the barrier has no correction for its images. The film's strain energy is that of its atoms as they stand, with the guest taken away, over the untouched film. Its lasting change compares the last site with the first, each emptied and relaxed. Two of the film's atoms count as bonded up to 0.33 Å over their covalent radii's sum, unless both are Si, Ge, B or P and they share two or more N, O or C neighbours. A bond is listed as broken or made only if their distance also changes by over 0.5 Å, and a metal's contacts with metals, Si or Ge aren't listed.", "this_charge's_mean_energy_over_the_stablest_at_mid-gap_eV": {"r²SCAN": 0.0, "HSE06": 0.0}, "mean_barrier_eV": {"r²SCAN": 2.66, "r²SCAN+rVV10": 2.62, "PBEsol": 2.53, "HSE06": 2.8, "DD-PBE0": 2.95}, "methods_spread_percent_of_r²SCAN's": 16, "methods_agree_on_the_cells'_order": true, "rates": {"about": "log₁₀ of the rate a second of such a move, from each method's mean barrier, with an assumed prefactor of 10¹³ a second, no field, and the film and the charge unchanged. An error of 0.2 eV is 1.5 powers of ten at 400 °C.", "100 °C": {"r²SCAN": -22.9, "r²SCAN+rVV10": -22.4, "PBEsol": -21.2, "HSE06": -24.8, "DD-PBE0": -26.8, "r²SCAN's_slowest_and_fastest_cells": [-28.5, -17.3]}, "400 °C": {"r²SCAN": -6.9, "r²SCAN+rVV10": -6.6, "PBEsol": -5.9, "HSE06": -8.0, "DD-PBE0": -9.1, "r²SCAN's_slowest_and_fastest_cells": [-10.0, -3.8]}}, "by_cell": {"cell 1": {"search": "8 paths that a learned potential proposed, 490 pulls (68 of them drawing together atoms of the film that had lost a bond) and 22 bands met 183 sites and 79 converged saddles, in 20,757 force calls, of which the last 3,854 gained little or nothing. It had gone on from a lower site that was found after it first ended.", "barrier_eV": {"r²SCAN": 2.24, "r²SCAN+rVV10": 2.19, "PBEsol": 2.27, "HSE06": 2.34, "DD-PBE0": 2.45}, "r²SCAN": {"lowest_site": {"film's_bonds_changed": {"broken": {"Si–Si": 1, "Si–O": 1}, "made": {"Si–O": 1}}, "neighbours_Å": "Si 2.35, Si 2.40", "cell's_moment_μB": 0, "highest_filled_level": {"over_the_film's_valence_edge_eV": 0.49, "share_on_the_guest": 0.28}, "lowest_empty_level": {"over_the_film's_valence_edge_eV": 2.0, "share_on_the_guest": 0.52}, "film's_strain_energy_eV": 1.35, "atoms_within_3.6_Å_of_the_guest_xyz": "Si 1.74 1.53 -0.43; Si 0.96 -1.17 -1.86; O -1.96 2.04 0.36; Si 2.65 0.73 1.64; Si -0.91 2.81 1.38; O 1.88 -2.36 -1.24; O -0.66 -3.01 1.22; O -0.63 1.85 2.68; O 0.56 -1.55 2.95; Si 2.09 -1.41 2.45; O 1.98 -0.47 -2.92"}, "highest_top": {"distance_from_the_lowest_site_Å": 4.5, "film's_bonds_changed_since_then": {"made": {"Si–Si": 1}}, "neighbours_Å": "O 2.34, O 2.42", "cell's_moment_μB": 0.0, "guest's_Hirshfeld_moment_μB": 0.03, "highest_filled_level": {"over_the_film's_valence_edge_eV": 2.38, "share_on_the_guest": 0.63}, "film's_strain_energy_eV": 0.05, "atoms_within_3.6_Å_of_the_guest_xyz": "O 1.86 0.52 -1.32; O 1.09 2.11 0.46; O 0.46 -2.86 0.58; O -0.91 1.91 2.12; Si 2.09 2.05 -0.82; O 2.15 -2.01 -1.24; Si -0.01 3.00 1.32; Si 2.67 -0.71 -2.03; Si 2.05 -2.78 0.22"}, "hops": [{"top_eV": 1.95, "neighbours_at_the_top_Å": "O 2.44, O 2.45", "next_site_eV": 1.78, "neighbours_there_Å": "O 2.20, O 2.31", "guest_moves_Å": 2.8, "film's_largest_move_Å": 0.5, "lesser_sites_passed": 1}, {"top_eV": 2.24, "neighbours_at_the_top_Å": "O 2.34, O 2.42", "next_site_eV": 1.42, "neighbours_there_Å": "O 2.25, O 2.26", "guest_moves_Å": 3.9, "film's_largest_move_Å": 0.3}, {"top_eV": 1.64, "neighbours_at_the_top_Å": "O 2.26, Si 2.58", "next_site_eV": 0.6, "neighbours_there_Å": "O 2.25, Si 2.38, Si 2.44", "guest_moves_Å": 2.5, "film's_largest_move_Å": 0.7, "lesser_sites_passed": 1}, {"top_eV": 2.01, "neighbours_at_the_top_Å": "O 2.06, Si 2.52", "next_site_eV": 1.75, "neighbours_there_Å": "O 2.07, O 2.21, Si 2.69", "guest_moves_Å": 2.5, "film's_largest_move_Å": 0.7}, {"top_eV": 1.98, "neighbours_at_the_top_Å": "O 2.32", "next_site_eV": 1.54, "neighbours_there_Å": "O 1.82, Si 2.46", "guest_moves_Å": 3.3, "film's_largest_move_Å": 0.8, "lesser_sites_passed": 1}, {"top_eV": 1.88, "top_is": "a site with next to no barrier beside it", "neighbours_at_the_top_Å": "O 1.86, Si 2.31, Si 2.76", "next_site_eV": 1.88, "neighbours_there_Å": "O 1.86, Si 2.31, Si 2.76", "guest_moves_Å": 0.9, "film's_largest_move_Å": 0.7}], "film's_bonds_changed_at_the_end": {"broken": {"Si–O": 1}, "made": {"Si–Si": 1}}, "lasting_change_in_the_film_eV": 0.0}}, "cell 2": {"search": "10 paths that a learned potential proposed, 500 pulls (52 of them drawing together atoms of the film that had lost a bond) and 47 bands met 104 sites and 35 converged saddles, in 17,875 force calls, until nothing was left to try.", "barrier_eV": {"r²SCAN": 3.07, "r²SCAN+rVV10": 3.04, "PBEsol": 2.8, "HSE06": 3.26, "DD-PBE0": 3.46}, "r²SCAN": {"lowest_site": {"film's_bonds_changed": {"broken": {"Si–O": 1, "Si–Si": 3}, "made": {"Si–Si": 1, "Si–O": 1}}, "neighbours_Å": "Si 2.34, Si 2.37, Si 2.38, Si 2.39", "cell's_moment_μB": 0, "film's_strain_energy_eV": 5.87, "atoms_within_3.6_Å_of_the_guest_xyz": "Si 0.79 -1.75 1.34; Si -1.45 1.40 1.25; Si 2.06 0.60 -1.03; Si -0.89 0.11 -2.21; O -1.76 1.49 -2.22; O -2.44 0.43 2.10; O -0.24 -3.01 1.23; O 2.61 1.96 -0.32; O -2.41 2.23 0.25; O 0.78 -1.32 2.93; O 3.21 -0.54 -0.87; O -0.72 2.46 2.24; O -1.80 -1.13 -2.76; Si 1.18 0.50 -3.24"}, "highest_top": {"distance_from_the_lowest_site_Å": 1.2, "film's_bonds_changed_since_then": {"broken": {"Si–Si": 1, "Si–O": 1}, "made": {"Si–O": 1, "Si–Si": 1}}, "neighbours_Å": "Si 2.26, Si 2.28, Si 2.31", "cell's_moment_μB": 0.0, "guest's_Hirshfeld_moment_μB": 0.29, "highest_filled_level": {"over_the_film's_valence_edge_eV": 0.62, "share_on_the_guest": 0.46}, "lowest_empty_level": {"over_the_film's_valence_edge_eV": 2.0, "share_on_the_guest": 0.38}, "film's_strain_energy_eV": 4.92, "atoms_within_3.6_Å_of_the_guest_xyz": "Si -0.96 1.10 -1.73; Si 0.63 -0.71 2.07; Si 0.51 2.17 0.62; O 2.37 0.29 -1.62; O -0.42 -1.96 2.14; Si 1.31 1.10 -2.62; O -2.26 0.23 -2.19; O -0.12 -3.23 -0.27; O 1.98 2.34 1.33; O -1.53 2.62 -1.49; O -2.86 -1.81 -0.53; O 0.63 0.16 3.44; Si -1.39 2.62 1.89; O 3.41 -0.96 0.61"}, "hops": [{"top_eV": 1.53, "neighbours_at_the_top_Å": "Si 2.29, Si 2.31, Si 2.33, Si 2.42", "next_site_eV": 1.34, "neighbours_there_Å": "Si 2.31, Si 2.31, Si 2.33, Si 2.48", "guest_moves_Å": 0.3, "film's_largest_move_Å": 1.9}, {"top_eV": 3.07, "neighbours_at_the_top_Å": "Si 2.26, Si 2.28, Si 2.31", "next_site_eV": 1.36, "neighbours_there_Å": "Si 2.23, Si 2.35, Si 2.41", "guest_moves_Å": 2.3, "film's_largest_move_Å": 2.1}, {"top_eV": 2.06, "neighbours_at_the_top_Å": "Si 2.34, Si 2.41", "next_site_eV": 1.76, "neighbours_there_Å": "Si 2.35, O 2.43, Si 2.44", "guest_moves_Å": 3.3, "film's_largest_move_Å": 1.7, "lesser_sites_passed": 2}, {"top_eV": 3.0, "neighbours_at_the_top_Å": "O 2.17", "next_site_eV": 1.41, "neighbours_there_Å": "O 1.82, Si 2.48", "guest_moves_Å": 6.5, "film's_largest_move_Å": 1.0, "lesser_sites_passed": 3}, {"top_eV": 2.11, "neighbours_at_the_top_Å": "O 2.36, Si 2.55", "next_site_eV": 0.95, "neighbours_there_Å": "Si 2.37, O 2.40, Si 2.40", "guest_moves_Å": 2.3, "film's_largest_move_Å": 1.0}, {"top_eV": 2.31, "neighbours_at_the_top_Å": "O 2.19", "next_site_eV": 2.64, "neighbours_there_Å": "O 2.25, O 2.25", "guest_moves_Å": 2.9, "film's_largest_move_Å": 0.8, "lesser_sites_passed": 1}], "film's_bonds_changed_at_the_end": {"broken": {"Si–Si": 1, "Si–O": 1}, "made": {"Si–O": 1, "Si–Si": 3}}, "lasting_change_in_the_film_eV": -2.11}}}, "doubts": ["Some of these results are doubtful; see the notes after them."], "notes_on_the_results": {"doubts": ["In cell 1 the single points put the barrier far from the search's own, so an electronic state probably differs.", "At the highest top in cell 2, the state in r²SCAN, r²SCAN+rVV10, HSE06 and DD-PBE0 has opposite spins on different atoms, but the structure was found without spin."]}, "run_times": ["further relaxations at one charge, in r²SCAN at the searches' cutoff, in our DFT code, 2 runs (111 atoms): 1,898 to 3,535 s each on 8 vCPUs (AMD EPYC, Intel Xeon).", "a stretch of the search for hops, in r²SCAN at the searches' cutoff, in our DFT code, 6 runs (111 atoms): 5,207 to 7,511 s each on 16 vCPUs (AMD EPYC, AMD EPYC 9755, Intel Xeon, Intel Xeon 6975P-C).", "bands that could complete a lower chain, in r²SCAN at the searches' cutoff, in our DFT code, 2 runs (111 atoms): 34 to 56 s each on one H100.", "relaxations of the film with the guest taken out, in r²SCAN at the searches' cutoff, in our DFT code, 3 runs (110 atoms): 164 to 229 s each on 4 vCPUs (AMD EPYC 9755).", "single points in r²SCAN, with the search for lower states, in our DFT code, 9 runs (110 to 111 atoms): 50 to 1,971 s each on 8 vCPUs (AMD EPYC 9755).", "a stretch of the search for hops, in r²SCAN at the searches' cutoff, in our DFT code, 3 runs (111 atoms): 243 to 589 s each on one H100.", "searches for saddles and their ends with a learned potential, and not DFT, 4 runs (111 atoms): 191 to 550 s each on one shared H100.", "saddles from proposed paths, in r²SCAN at the searches' cutoff, in our DFT code (111 atoms): 131 s on one H100.", "single points in r²SCAN, then r²SCAN+rVV10, then PBEsol, with the search for lower states, in our DFT code, 5 runs (111 atoms): 122 to 639 s each on 8 vCPUs (AMD EPYC 9755).", "single points in HSE06, then DD-PBE0, with the search for lower states, in our DFT code, 5 runs (111 atoms): 28 to 60 s each on one H100.", "saddles from proposed paths, in r²SCAN at the searches' cutoff, in our DFT code (111 atoms): 9,054 s on 8 vCPUs (Intel Xeon)."]}